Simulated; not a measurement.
{"formula": "Cs2AlPu3O12", "space_group": "C2/m", "property": "electric field gradients and quadrupole couplings", "method": {"name": "r²SCAN+U (U = 1 eV on Pu)", "program": "dft", "known_error": "In our tests on 74 crystals, none a known magnet or with a U, 83 quadrupole couplings lay typically 10% from the measured ones, but small ones can be far off, and in four salts with nearly degenerate d orbitals Fe's Mössbauer splittings were mostly 1.6 to 3 times too large."}, "notes": ["The gradients are for atoms at rest. Vzz is the tensor's principal value of largest size. A coupling is the size of eQVzz/h, for the isotope's tabulated quadrupole moment Q (Stone, IAEA, INDC(NDS)-0833, 2021). A site's number counts its element's sites in the structure's order.", "Spin–orbit coupling is left out, which can move the gradients at and beside Pu. In our tests it moved some heavy elements' by next to nothing, and Bi's in Bi₂Se₃ by over half.", "The gradients are those of the magnetic state, whose order, uneven filling of the orbitals or slight distortion can give a site a gradient or an asymmetry that the structure's symmetry forbids. Where it makes a site's atoms differ, the largest is given. An NQR line leaves out the hyperfine field of that order, which would split it.", "The remaining notes are on the crystal's structure and ground state.", "With spin–orbit coupling a gap in r²SCAN+U is usually too narrow, so it needn't be nearer the real one than the gap without.", "r²SCAN+U can choose the wrong magnetic order, or give one to a crystal that really has none.", "With a U, an order of the f orbitals can distort a crystal far more than it really does."], "caution": "Some of these results are doubtful; see the notes after them.", "structure": {"cell": {"a": 12.177, "b": 7.807, "c": 7.294, "beta": 119.88}, "sites": [["Cs", "4i", 0.3692, 0, 0.6183], ["Al", "2a", 0, 0, 0], ["Pu", "2c", 0, 0, 0.5], ["Pu", "4e", 0.25, 0.25, 0], ["O", "4i", 0.053, 0, 0.2884], ["O", "4i", 0.3252, 0, 0.0635], ["O", "8j", 0.1224, 0.1761, 0.0566], ["O", "8j", 0.1295, 0.1833, 0.664]], "relaxed_in": "r²SCAN+U (U = 1 eV on Pu)", "starting_structure": "a calculated one from the Alexandria database"}, "values": {"sites": {"Cs": {"Vzz_1e21_V_per_m2": 1.2, "asymmetry": 0.26, "isotope": "133Cs", "quadrupole_coupling_size_MHz": 0.099, "highest_NQR_line_MHz": 0.021}, "Al": {"Vzz_1e21_V_per_m2": -1.42, "asymmetry": 0.01, "Vzz_axis": "towards a neighbouring O", "isotope": "27Al", "quadrupole_coupling_size_MHz": 5.03, "highest_NQR_line_MHz": 1.51}, "Pu1": {"Vzz_1e21_V_per_m2": null}, "Pu2": {"Vzz_1e21_V_per_m2": null}, "O1": {"Vzz_1e21_V_per_m2": 6.5, "asymmetry": 0.15, "isotope": "17O", "quadrupole_coupling_size_MHz": 4.02, "highest_NQR_line_MHz": 1.2}, "O2": {"Vzz_1e21_V_per_m2": 3.98, "asymmetry": 0.89, "isotope": "17O", "quadrupole_coupling_size_MHz": 2.46, "highest_NQR_line_MHz": 0.663}, "O3": {"Vzz_1e21_V_per_m2": 5.97, "asymmetry": 0.18, "isotope": "17O", "quadrupole_coupling_size_MHz": 3.7, "highest_NQR_line_MHz": 1.1}, "O4": {"Vzz_1e21_V_per_m2": 5.03, "asymmetry": 0.43, "isotope": "17O", "quadrupole_coupling_size_MHz": 3.11, "highest_NQR_line_MHz": 0.904}}}, "ground_state": {"method": "r²SCAN+U", "program": "dft", "energy_above_hull_meV_per_atom": 83, "magnetic_order": "antiferromagnetic"}, "notes_on_the_results": {"notes": ["In 10²¹ V/m², Vzz comes out as +18.8 (asymmetry 0.52) at Pu1 and +54.1 (asymmetry 0.13) at Pu2. That isn't given as a value, since the f shell may be partly filled, and this calculation can't be relied on for which of its orbitals are filled.", "By Löwdin's projections, Al's p orbital along the axis of Vzz holds 0.42 electrons, and the two across it 0.41 each on average. These counts move charge from anions to cations, so they compare only between sites with like neighbours, and to about 0.03 electron. In our tests an imbalance of under 0.2 electron followed the gradient poorly.", "Where the asymmetry is near 1, Vzz's sign and axis say little.", "The remaining notes are on the crystal's structure and ground state.", "The crystal's relaxation began in space group R-3m with 18 atoms in the primitive cell, and didn't keep that symmetry.", "The ground state's moments on plutonium are the spins alone, without the orbital moments that spin–orbit coupling brings. The real moments on plutonium, and their order, may be quite different, or they may vanish.", "The electrons with a U may settle in several states, and this is the lowest that a search found in this cell.", "The ground state's band edges weren't searched for again with spin–orbit coupling, so its gap with that may be too wide."]}, "run_times": {"this_property": ["r²SCAN+U single point with electric field gradients (36 atoms, 72 k-points, spin-polarised): 67 s on 16 vCPUs (Intel Xeon).", "r²SCAN+U single point (36 atoms, 72 k-points, spin-polarised): 81 s on 16 vCPUs (Intel Xeon).", "Together these used 39 vCPU-minutes."]}}